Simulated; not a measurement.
{"formula": "Ba5MgIn4", "space_group": "P4/mmm", "property": "electric field gradients and quadrupole couplings", "method": {"name": "r²SCAN", "program": "dft", "known_error": "In our tests on 74 crystals, 83 quadrupole couplings of various elements lay typically 10% from the measured ones, and within 25% four times in five, though small ones can be far off."}, "notes": ["The gradients are for atoms at rest. Vzz is the tensor's principal value of largest size. A coupling is the size of eQVzz/h, for the isotope's tabulated quadrupole moment Q (Stone, IAEA, INDC(NDS)-0833, 2021). A site's number counts its element's sites in the structure's order.", "Spin–orbit coupling is left out, which can move the gradients at and beside In. In our tests it moved some heavy elements' by next to nothing, and Bi's in Bi₂Se₃ by over half."], "caution": "Some of these results are doubtful; see the notes after them.", "values": {"sites": {"Ba1": {"Vzz_1e21_V_per_m2": null}, "Ba2": {"Vzz_1e21_V_per_m2": 1.12, "asymmetry": 0.0, "isotope": "137Ba", "quadrupole_coupling_size_MHz": 6.4, "highest_NQR_line_MHz": 3.2}, "Ba3": {"Vzz_1e21_V_per_m2": -2.4, "asymmetry": 0.0, "isotope": "137Ba", "quadrupole_coupling_size_MHz": 13.7, "highest_NQR_line_MHz": 6.85}, "Mg": {"Vzz_1e21_V_per_m2": 0.26, "asymmetry": 0.0, "isotope": "25Mg", "quadrupole_coupling_size_MHz": 1.25, "highest_NQR_line_MHz": 0.374}, "In1": {"Vzz_1e21_V_per_m2": 0.76, "asymmetry": 0.0, "Vzz_axis": "along c", "isotope": "115In", "quadrupole_coupling_size_MHz": 14.2, "highest_NQR_line_MHz": 2.37}, "In2": {"Vzz_1e21_V_per_m2": -3.25, "asymmetry": 0.0, "Vzz_axis": "along c", "isotope": "115In", "quadrupole_coupling_size_MHz": 60.7, "highest_NQR_line_MHz": 10.1}}}, "structure": {"cell": {"a": 4.271, "c": 21.615}, "sites": [["Ba", "1a", 0, 0, 0], ["Ba", "2g", 0, 0, 0.1969], ["Ba", "2g", 0, 0, 0.3912], ["Mg", "1d", 0.5, 0.5, 0.5], ["In", "2h", 0.5, 0.5, 0.0989], ["In", "2h", 0.5, 0.5, 0.2959]], "relaxed_in": "r²SCAN", "starting_structure": "a calculated one from the Alexandria database"}, "ground_state": {"method": "r²SCAN", "program": "dft", "energy_above_hull_meV_per_atom": 71, "magnetic_order": "none"}, "notes_on_the_results": {"notes": ["In 10²¹ V/m², Vzz comes out as −0.45 (asymmetry 0.00) at Ba1. That isn't given as a value, since it changes much with the k-points.", "At In1, a coarser mesh of k-points changes the gradient by 9%.", "By Löwdin's projections, In1's p orbital along the axis of Vzz holds 0.66 electrons, and the two across it 0.67 each on average; In2's p orbital along the axis of Vzz holds 0.76 electrons, and the two across it 0.65 each on average. These counts move charge from anions to cations, so they compare only between sites with like neighbours, and to about 0.03 electron. In our tests an imbalance of under 0.2 electron followed the gradient poorly.", "At Ba2, Ba3 and Mg, a coarser mesh of k-points may change the gradient by up to a quarter, or by 0.04 × 10²¹ V/m² where it is small."]}, "run_times": {"this_property": ["r²SCAN single point with electric field gradients, 2 runs (10 atoms): 8 s (484 k-points) and 19 s (1,024 k-points) on 16 vCPUs (AMD EPYC).", "r²SCAN single point (10 atoms, 256 k-points): 27 s on 4 vCPUs (AMD EPYC).", "Together these used 9.0 vCPU-minutes."]}}